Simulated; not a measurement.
{"material": "Rh(111) on Al₂O₃(100) (β-gallia structure)", "family": "metal films on oxides and halides", "design": {"metal": "Rh(111)", "substrate": "theta-Al2O3(100)"}, "interface": "Rh(111) on Al₂O₃(100) (β-gallia structure)", "metal_structure": "fcc", "model": "A clean film on a clean face, at 0 K. It is strained to a common cell with at least six of its atoms to a layer, and never to a smaller one or a multiple of that, even where the two lattices match, so it usually meets the face at many different sites. The work of adhesion is the work to part them, or twice the metal's surface energy if that is less. The contact angle follows from it by the Young–Dupré equation.", "method": "r²SCAN+rVV10 with PAW at 450 eV, in the DFT code. The learned potential PET-MAD searched for the face's reconstruction and the film's placing, and DFT relaxed the lowest that it found, with the ceramic's lower half held and the film's outer layers rigid. There is no dipole correction. Each material's crystal and surface energy, and an insulator's band edges, were calculated once beforehand, and aren't among this design's timed runs.", "check_against_measurements": {"summary": "The work of adhesion was compared with published wetting, mostly read at second hand (Harding 1970, Ogino 1973, Li 1992, Gladkikh 2015, and others). Nearly all is of liquid drops, whose works were divided by 0.78, the median ratio of the liquids' measured tensions to the calculated surface energies. On 46 pairs, changes were 0.73 J/m² off, against 0.84 for predicting none, but changes of substrate alone were no better than predicting none, and Fe, Co and Ni on silica came out about 1 J/m² too low. So the least change is supported only for a change of metal. A single contact angle, fitted to all pairs, does better, at 0.60. Pairs that reacted in the laboratory were left out, though some are allowed here, such as Ti on MgO. The angle was not scored, and the height and the barrier are unchecked. Three pairs that were found later, on Y₂O₃ and BaTiO₃, were missed by 0.4 to 0.6 J/m², and leave those figures nearly as they are. Only 16 of the listed crystals were compared, so the rest are unchecked, as are films of Sb, Bi and compounds.", "properties": {"work of adhesion": {"bar": "missed, with an error in a change of 0.73 J/m² where at most 0.45 was allowed, and 73% of signs right where 80% were needed", "least_change_taken_as_resolved": "0.8 J/m²"}}, "failed": {"a work of adhesion's change between two substrates": "an error in a change of 0.68 J/m², against a bar of 0.45 and 0.60 for predicting no change"}}, "work_of_adhesion_J_per_m2": 0.79, "work_to_part_J_per_m2": 0.79, "work_to_part_before_sides_relax_J_per_m2": 1.01, "work_to_part_by_PET_MAD_J_per_m2": 0.35, "given_back_as_sides_relax_J_per_m2": {"film": 0.06, "ceramic": 0.16}, "contact_angle_degrees": 135, "metal_surface_energy_J_per_m2": 2.67, "ceramic_surface_energy_mean_of_both_faces_J_per_m2": 1.01, "first_layer_above_highest_ceramic_atom_angstrom": 2.43, "first_layer_to_nearest_ceramic_atom": {"Rh–O": {"least_angstrom": 2.43, "mean_angstrom": 2.77, "film_atoms": 8, "film_atoms_near_the_least": 4, "near_means_within_angstrom": 0.35}, "Rh–Al": {"least_angstrom": 2.62, "mean_angstrom": 3.11, "film_atoms": 8, "film_atoms_near_the_least": 1, "near_means_within_angstrom": 0.35}}, "in_the_top_angstrom_of_a_cell_of_the_bare_face": "2 O and 2 Al", "area_angstrom2": 48.9, "film_principal_strains": [0.0474, -0.0609], "angle_as_laid_between_film_shortest_in_plane_bond_and_face_shortest_repeat_degrees": 32.8, "k_mesh": [5, 3, 1], "electron_barrier_with_HSE06_edges_eV": 3.08, "ceramic_HSE06_gap_on_its_mesh_eV": 6.62, "barrier_range_over_the_middle_atoms_eV": 0.25, "barrier_definition": "The bulk's HSE06 conduction edge, lined up on the electrostatic potential at the slab's middle atoms, less the slab's r²SCAN+rVV10 Fermi level. The range is the span of those atoms' line-ups. That span is between single sites of a thin, relaxed slab, and isn't the mean's error. In 173 test designs the innermost atoms alone moved the mean by at most about 0.25 eV.", "bulk_HSE06_and_r2SCAN_edges_seconds_on_16_CPUs": 48, "crystals": ["Al₂O₃ is indexed in C2/m, with a = 11.780 Å, b = 2.905 Å, c = 5.611 Å, β = 104.1°, as DFT relaxed it. It started from the Crystallography Open Database's entry 1200005, which PET-MAD relaxed first."], "structure_relaxed_by_PET_MAD": {"cell_angstrom": [[0.0, 5.611, 0.0], [-8.714, 0.0, 0.0], [0.0, 0.0, 29.598]], "elements": ["O", "O", "O", "O", "O", "O", "Al", "Al", "Al", "Al", "Al", "Al", "O", "O", "O", "O", "O", "O", "Al", "Al", "Al", "Al", "Al", "Al", "O", "O", "O", "O", "O", "O", "O", "O", "O", "O", "O", "O", "Al", "Al", "Al", "Al", "Al", "Al", "O", "O", "O", "O", "O", "O", "Al", "Al", "Al", "Al", "Al", "Al", "O", "O", "O", "O", "O", "O", "Rh", "Rh", "Rh", "Rh", "Rh", "Rh", "Rh", "Rh", "Rh", "Rh", "Rh", "Rh", "Rh", "Rh", "Rh", "Rh", "Rh", "Rh", "Rh", "Rh", "Rh", "Rh", "Rh", "Rh", "Rh", "Rh", "Rh", "Rh", "Rh", "Rh", "Rh", "Rh"], "positions_angstrom": [[-5.81, 2.686, 5.5], [-2.905, 2.686, 5.5], [0.0, 2.686, 5.5], [-5.81, 0.238, 5.529], [-2.905, 0.238, 5.529], [0.0, 0.238, 5.529], [-4.357, 1.467, 5.748], [-1.452, 1.467, 5.748], [-7.262, 1.467, 5.748], [-5.81, 4.261, 6.349], [-2.905, 4.261, 6.349], [-0.0, 4.261, 6.349], [-4.357, 4.24, 7.364], [-1.453, 4.24, 7.364], [-7.262, 4.24, 7.364], [-4.357, 1.496, 7.562], [-1.453, 1.496, 7.562], [-7.262, 1.496, 7.562], [-5.81, 1.459, 8.522], [-2.905, 1.459, 8.522], [-0.0, 1.459, 8.522], [-4.357, 4.338, 9.262], [-1.452, 4.338, 9.262], [-7.262, 4.338, 9.262], [-5.81, 5.516, 9.298], [-2.905, 5.516, 9.298], [0.0, 5.516, 9.298], [-5.81, 2.982, 9.436], [-2.905, 2.982, 9.436], [0.0, 2.982, 9.436], [-4.347, 4.166, 11.21], [-1.467, 4.167, 11.21], [-7.264, 4.161, 11.204], [-4.348, 1.638, 11.328], [-1.468, 1.638, 11.33], [-7.265, 1.642, 11.327], [-5.806, 2.814, 11.353], [-2.908, 2.821, 11.362], [-0.009, 2.814, 11.354], [-4.345, 0.085, 12.131], [-1.471, 0.085, 12.133], [-7.264, 0.082, 12.115], [-5.804, 0.049, 13.095], [-2.91, 0.056, 13.164], [-0.011, 0.048, 13.094], [-5.798, 2.915, 13.238], [-2.911, 2.918, 13.286], [-0.022, 2.915, 13.238], [-4.372, 2.895, 14.254], [-1.449, 2.894, 14.256], [-7.267, 2.882, 14.192], [-5.842, 0.075, 14.949], [-2.904, 0.086, 15.048], [0.021, 0.074, 14.948], [-4.404, 1.332, 15.108], [-1.422, 1.332, 15.104], [-7.267, 1.31, 15.001], [-4.4, 4.444, 15.139], [-1.424, 4.443, 15.139], [-7.266, 4.435, 15.042], [-0.697, 1.534, 17.502], [-7.223, 0.153, 17.579], [-5.014, 1.577, 17.443], [-2.89, 0.16, 17.701], [-0.707, 4.384, 17.508], [-7.238, 2.97, 17.58], [-5.003, 4.342, 17.453], [-2.86, 2.951, 17.68], [-1.33, 2.957, 19.779], [-7.879, 1.56, 19.694], [-5.692, 2.96, 19.689], [-3.521, 1.571, 19.799], [-1.334, 0.156, 19.777], [-7.882, 4.369, 19.7], [-5.683, 0.152, 19.716], [-3.517, 4.352, 19.796], [-1.995, 4.364, 21.911], [0.184, 2.961, 21.911], [-6.352, 4.364, 21.911], [-4.174, 2.961, 21.911], [-1.995, 1.558, 21.911], [0.184, 0.156, 21.911], [-6.352, 1.558, 21.911], [-4.174, 0.156, 21.911], [-0.543, 1.558, 24.098], [-7.078, 0.156, 24.098], [-4.9, 1.558, 24.098], [-2.721, 0.156, 24.098], [-0.543, 4.364, 24.098], [-7.078, 2.961, 24.098], [-4.9, 4.364, 24.098], [-2.721, 2.961, 24.098]]}, "structure_relaxed_by_DFT": {"cell_angstrom": [[0.0, 5.611, 0.0], [-8.714, 0.0, 0.0], [0.0, 0.0, 29.598]], "elements": ["O", "O", "O", "O", "O", "O", "Al", "Al", "Al", "Al", "Al", "Al", "O", "O", "O", "O", "O", "O", "Al", "Al", "Al", "Al", "Al", "Al", "O", "O", "O", "O", "O", "O", "O", "O", "O", "O", "O", "O", "Al", "Al", "Al", "Al", "Al", "Al", "O", "O", "O", "O", "O", "O", "Al", "Al", "Al", "Al", "Al", "Al", "O", "O", "O", "O", "O", "O", "Rh", "Rh", "Rh", "Rh", "Rh", "Rh", "Rh", "Rh", "Rh", "Rh", "Rh", "Rh", "Rh", "Rh", "Rh", "Rh", "Rh", "Rh", "Rh", "Rh", "Rh", "Rh", "Rh", "Rh", "Rh", "Rh", "Rh", "Rh", "Rh", "Rh", "Rh", "Rh"], "positions_angstrom": [[-5.81, 2.686, 5.5], [-2.905, 2.686, 5.5], [0.0, 2.686, 5.5], [-5.81, 0.238, 5.529], [-2.905, 0.238, 5.529], [0.0, 0.238, 5.529], [-4.357, 1.467, 5.748], [-1.452, 1.467, 5.748], [-7.262, 1.467, 5.748], [-5.81, 4.261, 6.349], [-2.905, 4.261, 6.349], [-0.0, 4.261, 6.349], [-4.357, 4.24, 7.364], [-1.453, 4.24, 7.364], [-7.262, 4.24, 7.364], [-4.357, 1.496, 7.562], [-1.453, 1.496, 7.562], [-7.262, 1.496, 7.562], [-5.81, 1.459, 8.522], [-2.905, 1.459, 8.522], [-0.0, 1.459, 8.522], [-4.357, 4.338, 9.262], [-1.452, 4.338, 9.262], [-7.262, 4.338, 9.262], [-5.81, 5.516, 9.298], [-2.905, 5.516, 9.298], [0.0, 5.516, 9.298], [-5.81, 2.982, 9.436], [-2.905, 2.982, 9.436], [0.0, 2.982, 9.436], [-4.343, 4.168, 11.199], [-1.465, 4.168, 11.199], [-7.26, 4.161, 11.188], [-4.342, 1.638, 11.316], [-1.464, 1.638, 11.316], [-7.26, 1.642, 11.304], [-5.802, 2.812, 11.363], [-2.903, 2.821, 11.377], [-0.004, 2.812, 11.363], [-4.336, 0.087, 12.128], [-1.471, 0.088, 12.129], [-7.26, 0.085, 12.099], [-5.801, 0.052, 13.067], [-2.903, 0.057, 13.154], [-0.004, 0.052, 13.066], [-5.792, 2.915, 13.22], [-2.901, 2.919, 13.272], [-0.009, 2.916, 13.218], [-4.367, 2.897, 14.246], [-1.434, 2.898, 14.246], [-7.258, 2.889, 14.187], [-5.831, 0.08, 14.904], [-2.897, 0.09, 15.05], [0.029, 0.079, 14.903], [-4.405, 1.336, 15.094], [-1.396, 1.336, 15.09], [-7.258, 1.312, 14.984], [-4.402, 4.448, 15.126], [-1.399, 4.447, 15.124], [-7.257, 4.449, 15.017], [-0.701, 1.531, 17.498], [-7.209, 0.155, 17.579], [-5.008, 1.577, 17.489], [-2.885, 0.156, 17.672], [-0.708, 4.378, 17.492], [-7.228, 2.966, 17.578], [-5.0, 4.331, 17.474], [-2.847, 2.947, 17.641], [-1.346, 2.957, 19.753], [-7.889, 1.559, 19.692], [-5.704, 2.96, 19.696], [-3.525, 1.571, 19.777], [-1.348, 0.153, 19.752], [-7.892, 4.365, 19.69], [-5.697, 0.149, 19.708], [-3.522, 4.348, 19.773], [-2.001, 4.363, 21.883], [0.177, 2.96, 21.883], [-6.359, 4.363, 21.883], [-4.18, 2.96, 21.883], [-2.001, 1.557, 21.883], [0.177, 0.154, 21.883], [-6.359, 1.557, 21.883], [-4.18, 0.154, 21.883], [-0.549, 1.557, 24.07], [-7.085, 0.154, 24.07], [-4.906, 1.557, 24.07], [-2.728, 0.154, 24.07], [-0.549, 4.363, 24.07], [-7.085, 2.96, 24.07], [-4.906, 4.363, 24.07], [-2.728, 2.96, 24.07]]}, "run_times": ["search of a film's placings with PET-MAD (92 atoms): 54 s on 16 vCPUs (AMD EPYC).", "r²SCAN+rVV10 relaxation of a slab, 5 runs (32 to 92 atoms): 28 to 139 s each on 16 vCPUs (AMD EPYC, Intel Xeon).", "r²SCAN+rVV10 levels of a slab (92 atoms): 77 s on 16 vCPUs (Intel Xeon)."]}